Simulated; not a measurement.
{"formula": "Zr4GaAsN2", "space_group": "P-6m2", "property": "optical response and colour of a metal", "method": {"name": "r²SCAN", "program": "dft", "known_error": "In our tests on 21 metals, its reflectance near 633 nm missed the measured one by 4 percentage points in the median, but by 19 to 28 in copper, TiN and AuAl₂, and in an earlier test by 38 in VN."}, "notes": ["The spectrum is that of independent particles, without local fields or spin–orbit coupling. The free electrons' damping isn't calculated, but taken as 0.1 eV. The transitions between bands are smeared by 0.1 eV, and their lifetimes, which would smooth peaks and dips, are left out.", "A reflectance is a flat surface's at normal incidence, and the colour is that of its mirror reflection in daylight. They and ε are means over polarisations. The film is free-standing and has that mean ε, and the sunlight is AM1.5G. The sphere is far smaller than the wavelength, and a value for a range is a mean over photon energy. The dip is the lowest clear local minimum from 390 to 750 nm, and its place is only rough.", "The lowest plasmon is taken as the first energy at which ε₁ rises through zero with an ε₂ under 2, or under 5 if that zero is sharp. The strongest peak of energy loss can lie far higher. Over 8 eV ε₁ often grazes zero, so the plasmon can be many eV wide, and another zero could have counted. Its energy hasn't been tested against measurement."], "structure": {"cell": {"a": 3.36, "c": 13.105}, "sites": [["Zr", "2g", 0, 0, 0.3554], ["Zr", "2h", "1/3", "2/3", 0.1672], ["Ga", "1a", 0, 0, 0], ["As", "1d", "1/3", "2/3", 0.5], ["N", "2i", "2/3", "1/3", 0.2594]], "relaxed_in": "r²SCAN", "starting_structure": "a calculated one from the Open Quantum Materials Database"}, "values": {"unscreened_plasma_energy_of_free_electrons_eV": 3.18, "least_unscreened_plasma_energy_over_polarisations_eV": 2.42, "polarisation_of_plasmon_and_onset": "across c", "lowest_plasmon_eV": 15.84, "interband_onset_eV": null, "reflectance_percent": {"450 nm": 57, "550 nm": 51, "633 nm": 53, "650 nm": 53}, "permittivity_at_633_nm": {"ε1": 3.1, "ε2": 21}, "dip_in_reflectance": {"wavelength_nm": 520, "reflectance_percent": 51}, "interband_ε2": {"0.5 eV": 56, "0.75 eV": 43, "1 eV": 35, "1.25 eV": 26, "1.5 eV": 24, "2 eV": 21, "3 eV": 13, "5 eV": 6.6}, "colour_CIELAB": {"L*": 77, "a*": 3, "b*": -4, "C*": 4}, "sunlight_absorbed_by_an_opaque_piece_percent": 44, "daylight_through_a_10_nm_film_percent": 22, "width_of_hyperbolic_range_eV": 0.0, "absorption_of_a_small_sphere_in_water_um2_per_um3": {"400 to 700 nm": 14, "700 to 1350 nm": 5.2}, "mean_interband_ε2_from_800_to_2500_nm": 35}, "ground_state": {"method": "r²SCAN", "program": "dft", "energy_above_hull_meV_per_atom": 112, "magnetic_order": "none"}, "notes_on_the_results": {"notes": ["The free electrons' plasma energy is 3.18 eV (3.5 across c and 2.4 along c). The plasmon is given for light polarised across c, where the crystal conducts best. That polarisation's ε₁ first rises through zero at 1.32 eV, but with an ε₂ of 26 that is too damped to count as a plasmon. The lowest zero that is sharp, or has little loss, is the plasmon at 15.84 eV.", "Up to 8 eV, the mean ε₂ of the transitions between bands has a local peak of 8.0 at 6.9 eV. For light polarised across c, the ε₂ of the transitions between bands is already over 1 at 0.3 eV, the lowest energy that is looked at, so no onset is given. A clear window, in which it stays under 1 just above the plasmon, is looked for only where the plasmon lies under 5 eV.", "At 633 nm, by axis, ε is −0.46 + 19i across c and 10 + 24i along c.", "The absorption of a small sphere of it in water has no strong, clear peak between 0.5 and 5 eV, but rises to 55 μm² per μm³ by 5 eV. The sphere's plasmon needs ε₁ near −3.5 and a small ε₂.", "From 0.67 eV to 1.31 eV, ε₁ is negative for one polarisation and positive for another, and that is the widest of several such stretches. But to count as hyperbolic it has to be larger in size than ε₂ in both, and no such range is 0.05 eV wide. Within that stretch it comes nearest at 0.88 eV, where ε is −5.1 + 43i across c and 5.1 + 36i along c."]}, "run_times": {"this_property": ["r²SCAN single point with independent-particle optics (8 atoms, 676 k-points, 104 bands, k·p interpolation between the k-points): 90 s on 4 vCPUs (AMD EPYC)."]}}